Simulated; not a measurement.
{"material": "amorphous Si₇₄Ca₂₆ oxide", "family": "silicate glasses and oxynitrides", "design": {"base": "Si", "second": "Ca", "second_percent": 26, "third": null, "third_percent": 0, "fourth": null, "fourth_percent": 0, "nitrogen": 0}, "nominal_atomic_percent": {"Ca": 9.49, "O": 63.5, "Si": 27.01}, "method": "One cell of this glass, which learned potentials quenched from the melt and DFT then relaxed. One cell's values scatter about the glass's. Springs kept the hot anions from pairing. So fast a quench leaves more disorder than a real glass has, and the composition may really crystallise or unmix. VASP then calculated the cells in r²SCAN+rVV10 at one k-point, without spin. A cell counts as relaxed if no force is over 0.15 eV/Å. A learned potential proposes how the ions follow a strain or a field, and directions in which it slides are pinned. That can leave one cell's modulus a fifth too high. The moduli are Voigt's averages, an upper bound. Neighbours are counted within 1.32 times the cation's usual distance to its three nearest anions, and their means are over the cations. The mean bond length averages each kind of bond's median. The formation energy is from the elements' crystals and molecules, whose runs had their own cutoff and k-meshes, with no correction. The electrons' responses are plain r²SCAN's. The spectrum is of independent electrons on a finer mesh, with the empty bands raised by HSE06's shift. Tauc's line is fitted where α is 30,000 to 200,000 per cm, and no gap is given where it ends well below the cells' lowest transitions. The index is at 633 nm, from ε∞ in a finite field, with that spectrum's dispersion.", "check_against_measurements": {"summary": "Against measurements on dense films and bulk glasses of oxides and oxynitrides, this method's mean error, and its root-mean-square error in a change, were: density 1% low and 5% (45 cases); Young's modulus 18% low and 21% (29 cases); index 1% high and 3% (34 cases); dielectric constant κ 3% low and 37% (76 cases); Tauc gap 13% low and 23% (31 cases, and 1 with no value). Over amorphous materials of all sorts, they were 1% high and 2% for 50 bond lengths, and 1% high and 13% for 53 coordination numbers. No formation energy or thermal conductivity was compared.", "properties": {"density": {"bar": "met", "least_change_taken_as_resolved": "12%"}, "Young's modulus": {"bar": "missed, with an error in a change of 21% (23% among films), against a bar of 11% and 64% for predicting no change", "least_change_taken_as_resolved": "26%"}, "refractive index": {"bar": "missed, with an error in a change of 4.1% among films, against a bar of 3.5% and 19% for predicting no change", "least_change_taken_as_resolved": "7%"}, "dielectric constant κ": {"bar": "missed, with an error in a change of 37% (45% among films), against a bar of 15% and 90% for predicting no change", "least_change_taken_as_resolved": "45%"}, "Tauc gap": {"bar": "missed, with an error in a change of 23%, against a bar of 9% and 39% for predicting no change", "least_change_taken_as_resolved": "26%"}, "mean bond length": {"bar": "missed, with an error in a change of 2.7% among films, against a bar of 2% and 22% for predicting no change", "least_change_taken_as_resolved": "4%"}, "mean coordination number": {"bar": "missed, with an error in a change of 13% (15% among films), against a bar of 10% and 69% for predicting no change", "least_change_taken_as_resolved": "17%"}}}, "atoms_in_the_cell": {"Ca": 9, "O": 63, "Si": 27}, "density_g_per_cm3": 2.384, "youngs_modulus_gpa": 68.213, "mean_coordination": 4.278, "mean_bond_length_angstrom": 1.834, "formation_energy_ev_per_atom": -3.069, "static_dielectric_constant": 5.201, "refractive_index": 1.523, "tauc_gap_ev": 6.346, "bulk_modulus_gpa": 36.986, "shear_modulus_gpa": 28.598, "electronic_dielectric_constant": 2.289, "hse06_gap_between_levels_at_gamma_ev": 5.399, "failures": [], "structure_from_the_learned_potential": {"cubic_cell_side_angstrom": 11.444, "positions_angstrom": {"Ca": [[6.731, 5.106, 1.609], [6.323, 0.815, 8.22], [2.062, 1.284, 2.68], [1.333, 0.316, 7.358], [5.901, 10.318, 5.61], [1.297, 3.154, 5.588], [6.454, 8.562, 2.202], [3.841, 4.023, 2.861], [3.41, 8.325, 7.263]], "O": [[11.033, 5.06, 2.271], [3.858, 1.78, 10.86], [1.915, 0.832, 9.297], [8.864, 5.183, 10.334], [8.051, 7.044, 1.827], [8.593, 2.915, 0.063], [11.019, 3.837, 0.067], [5.957, 5.873, 6.06], [5.853, 10.687, 9.662], [6.399, 6.034, 10.559], [1.917, 7.624, 10.065], [2.92, 6.149, 3.332], [5.158, 0.916, 6.202], [1.669, 3.45, 1.89], [0.5, 1.374, 4.244], [3.576, 9.835, 5.494], [8.374, 7.701, 10.083], [4.295, 8.374, 3.32], [3.746, 5.98, 10.763], [5.259, 10.1, 0.915], [0.589, 6.008, 4.517], [1.579, 9.43, 8.174], [4.55, 1.069, 1.801], [10.338, 7.451, 3.113], [9.334, 9.963, 10.542], [5.848, 4.629, 3.689], [1.707, 0.585, 0.448], [7.439, 6.293, 8.151], [8.303, 0.839, 9.883], [5.922, 10.583, 3.316], [1.838, 8.434, 4.016], [3.265, 10.617, 2.901], [9.841, 4.202, 6.744], [3.435, 10.556, 10.638], [0.052, 2.24, 7.175], [5.865, 8.352, 6.866], [2.797, 7.643, 1.156], [4.928, 3.507, 5.966], [8.461, 0.396, 1.029], [4.88, 6.628, 8.47], [6.365, 1.564, 11.353], [0.738, 9.851, 10.762], [10.037, 3.195, 9.216], [10.155, 0.168, 5.745], [1.354, 5.629, 0.355], [8.88, 9.487, 2.177], [5.156, 6.612, 1.766], [10.226, 7.926, 0.497], [9.709, 2.645, 4.631], [4.964, 8.32, 10.51], [2.65, 6.739, 5.971], [8.858, 1.836, 7.354], [10.015, 11.097, 8.218], [11.008, 10.933, 1.449], [7.529, 3.844, 5.527], [10.908, 8.163, 9.361], [7.685, 11.03, 6.847], [2.779, 1.99, 6.662], [9.485, 5.261, 4.37], [5.111, 3.552, 1.073], [10.793, 0.648, 10.573], [3.452, 2.271, 4.232], [9.529, 0.395, 3.333]], "Si": [[4.987, 6.753, 10.095], [4.798, 10.972, 2.266], [10.124, 2.862, 7.649], [10.714, 5.943, 3.566], [9.622, 11.331, 9.756], [9.76, 8.404, 10.46], [3.794, 7.153, 2.345], [7.946, 1.434, 11.366], [0.624, 4.427, 1.175], [0.971, 8.828, 9.502], [4.109, 2.067, 5.753], [2.402, 6.725, 11.307], [9.68, 3.8, 10.641], [9.471, 11.008, 1.982], [4.937, 9.954, 10.699], [2.771, 0.603, 10.56], [6.103, 6.851, 7.324], [0.354, 11.214, 0.056], [3.18, 9.386, 4.035], [1.993, 6.866, 4.563], [4.969, 2.075, 0.55], [9.104, 0.252, 6.966], [9.096, 3.99, 5.308], [10.384, 1.167, 4.472], [6.037, 4.461, 5.265], [7.808, 6.25, 9.724], [9.386, 7.914, 1.887]]}}, "structure_relaxed_by_dft": {"cubic_cell_side_angstrom": 11.399, "positions_angstrom": {"Ca": [[6.717, 5.081, 1.579], [6.324, 0.819, 8.233], [2.048, 1.271, 2.665], [1.332, 0.286, 7.264], [5.87, 10.31, 5.607], [1.296, 3.17, 5.577], [6.452, 8.519, 2.282], [3.834, 3.993, 2.864], [3.395, 8.302, 7.255]], "O": [[10.987, 5.019, 2.308], [3.834, 1.79, 10.741], [1.858, 0.791, 9.231], [8.842, 5.153, 10.259], [8.038, 7.003, 1.853], [8.556, 2.907, 0.079], [10.981, 3.827, 0.089], [5.956, 5.887, 5.968], [5.897, 10.626, 9.657], [6.367, 5.977, 10.492], [1.906, 7.589, 10.005], [2.904, 6.126, 3.303], [5.158, 0.942, 6.226], [1.68, 3.431, 1.893], [0.521, 1.369, 4.248], [3.525, 9.839, 5.493], [8.314, 7.668, 10.056], [4.272, 8.342, 3.345], [3.714, 5.934, 10.714], [5.229, 10.009, 0.924], [0.599, 5.961, 4.543], [1.553, 9.387, 8.106], [4.498, 1.052, 1.736], [10.337, 7.439, 3.121], [9.289, 9.927, 10.501], [5.867, 4.574, 3.638], [1.725, 0.572, 0.435], [7.411, 6.274, 8.088], [8.273, 0.851, 9.832], [5.881, 10.569, 3.315], [1.808, 8.397, 4.016], [3.229, 10.57, 2.882], [9.796, 4.203, 6.765], [3.445, 10.517, 10.562], [0.049, 2.214, 7.123], [5.82, 8.341, 6.834], [2.803, 7.65, 1.139], [4.882, 3.53, 5.919], [8.4, 0.376, 1.02], [4.853, 6.566, 8.401], [6.326, 1.576, 11.281], [0.723, 9.805, 10.701], [10.021, 3.135, 9.202], [10.1, 0.156, 5.706], [1.335, 5.637, 0.396], [8.851, 9.454, 2.203], [5.158, 6.606, 1.762], [10.19, 7.895, 0.5], [9.707, 2.674, 4.634], [4.924, 8.265, 10.423], [2.694, 6.709, 5.947], [8.818, 1.822, 7.321], [10.0, 11.052, 8.188], [10.97, 10.882, 1.451], [7.497, 3.812, 5.537], [10.845, 8.11, 9.308], [7.651, 10.961, 6.852], [2.758, 1.988, 6.637], [9.43, 5.28, 4.393], [5.055, 3.553, 1.048], [10.742, 0.665, 10.562], [3.46, 2.221, 4.207], [9.487, 0.459, 3.302]], "Si": [[4.954, 6.696, 10.029], [4.761, 10.924, 2.242], [10.09, 2.839, 7.63], [10.677, 5.928, 3.589], [9.593, 11.296, 9.723], [9.707, 8.367, 10.418], [3.787, 7.14, 2.331], [7.904, 1.428, 11.319], [0.626, 4.415, 1.197], [0.948, 8.785, 9.44], [4.095, 2.067, 5.741], [2.388, 6.71, 11.263], [9.653, 3.776, 10.607], [9.431, 10.976, 1.982], [4.938, 9.89, 10.657], [2.753, 0.597, 10.474], [6.073, 6.829, 7.262], [0.362, 11.167, 0.057], [3.145, 9.36, 4.036], [1.997, 6.829, 4.556], [4.921, 2.082, 0.503], [9.071, 0.234, 6.944], [9.062, 3.999, 5.324], [10.353, 1.184, 4.461], [6.025, 4.446, 5.222], [7.775, 6.217, 9.664], [9.367, 7.885, 1.9]]}}, "run_times": ["melt and quench on the learned potential PET-MAD-S 1.6 (with VASP's single points, to correct its pressure), 6 runs (99 to 101 atoms): 3,902 to 8,091 s each on 4 vCPUs (AMD EPYC, Intel Xeon).", "r²SCAN+rVV10 relaxation in VASP, 6 runs (99 to 101 atoms): 287 to 1,727 s each on 16 vCPUs (AMD EPYC, Intel Xeon).", "r²SCAN response to a field in VASP, 4 runs (99 to 101 atoms): 1,372 to 2,010 s each on 16 vCPUs (AMD EPYC).", "r²SCAN+rVV10 force constants in VASP, 4 runs (99 to 101 atoms): 505 to 826 s each on 16 vCPUs (AMD EPYC).", "r²SCAN+rVV10 elastic constants in VASP, 6 runs (99 to 101 atoms): 787 to 1,549 s each on 16 vCPUs (AMD EPYC, Intel Xeon).", "HSE06 levels in VASP, 4 runs (99 to 101 atoms): 225 to 303 s each on 16 vCPUs (AMD EPYC, Intel Xeon).", "r²SCAN optical spectrum in VASP, 4 runs (99 to 101 atoms): 447 to 1,911 s each on 16 vCPUs (AMD EPYC, Intel Xeon).", "r²SCAN response to a field in VASP (again, by damped steps, as the Born charges had missed their sum rule), 2 runs (99 to 101 atoms): 1,971 to 1,992 s each on 16 vCPUs (AMD EPYC)."]}